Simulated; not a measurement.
{"material": "amorphous SiO₂/largely crystalline HfO₂ with an oxide layer of 75% Ga and 25% Pr", "family": "dipole layers between amorphous silica and largely crystalline hafnia", "design": {"dopant": "Ga", "codopant": "Pr", "share": 25}, "added_cations_1e14_per_cm2": {"Ga": 5.44, "Pr": 1.81}, "method": "Learned potentials made this structure. NEP89 quenched the two films, and PET-MAD relaxed them, and then, with every mass set to 25 u, melted the middle of the stack at 5000 K, held it at 3200 K for 4.5 ps, cooled it to 1400 K in 9 ps and then to 100 K, and relaxed it. r²SCAN in our DFT code at 500 eV (PAW, Γ point, dipole correction) then relaxed it for up to 12 steps, towards 0.12 eV/Å. Atoms tagged 0 stayed where the potentials put them, and those tagged 2 moved as one body. The undoped stacks' and crystalline oxides' values were calculated beforehand in our DFT code, with the same PAW files. A threshold shift is the vacuum step of a blank, which is the same stack with a layer of HfO₂, less this stack's. The learned potential is poor for open 4f shells, so it melted La in place of Pr, and only the DFT relaxation tells the two apart. There Pr is trivalent, with its 4f electrons held in the core, so their levels are left out of the gap.", "check_against_measurements": "This method missed its check: for six elements, differences between mean shifts were 0.32 V off, where 0.25 was allowed and predicting no change gives 0.44. That supports a large change's direction, and not its size. The other quantities are unchecked. No measured shift was compared for Ga. No measured shift was compared for Pr.", "limits": "There is no silicon channel, gate metal or fixed charge, and the layer was put at the interface by hand. The potentials have no explicit long-range electrostatics. PET-MAD's energies favour large dipoles more than r²SCAN's do, so it probably exaggerates differences between layers. The slab's free faces can set its gap. The melt's height is fixed by an assumed volume for each oxide, which the added thickness mostly repeats.", "note": "This is one small glass. Its step scatters from glass to glass by 0.6 to 1.2 V, depending on the layer, so only the mean of many is a prediction. A state's shares are as our DFT code divides it among the atoms, and another division would give other shares.", "caution": "Some of these results are doubtful; see the notes after them.", "zero_of_the_shifts": "The blank only adds HfO₂ to HfO₂, which should shift nothing, yet its vacuum step lies 0.26 ± 0.05 V from that of the stack with no layer, for an unknown cause. So the zero of these shifts is unsure by about that much, and those from the blank were mostly more negative than the measured ones. This layer's mean shift is negative from the blank and positive from the stack with no layer, so the calculation doesn't show which way it moves a threshold.", "threshold_shift_of_all_cells_V": {"mean": -0.034, "standard_error": 0.068, "cells": 127, "mean_from_the_stack_with_no_layer": 0.227}, "r2SCAN": {"vacuum_step_hafnia_less_silica_eV": -1.446, "slab_gap_eV": 4.18, "highest_filled_state_shares": {"Si": 0.0, "O": 0.94, "Hf": 0.02, "Ga": 0.03, "Pr": 0.01}, "lowest_empty_state_shares": {"Si": 0.03, "O": 0.56, "Hf": 0.21, "Ga": 0.15, "Pr": 0.05}, "threshold_shift_V": -0.636, "largest_force_left_eV_per_angstrom": 0.346, "dopants": {"Ga": {"effective_coordination_number": 4.08, "oxygen_bond_angstrom": 1.878, "share_of_its_oxygens_on_Si": 0.38, "share_of_its_oxygens_on_Hf": 0.62}, "Pr": {"effective_coordination_number": 5.72, "oxygen_bond_angstrom": 2.434, "share_of_its_oxygens_on_Si": 0.62, "share_of_its_oxygens_on_Hf": 0.38}}, "Si_O_Si_bridges": 41, "oxygens_on_one_Si": 14, "O_O_bonds": 0}, "structure_from_the_learned_potentials": {"cell_angstrom": [10.5, 10.5, 29.0], "elements": "Si Si Si O O Si O Si O O O O O Si O Si O Si O O O Si O O Si O O O O O Si Si Si O Si Si O Si O O O O Si O Si O O O O O Si Si O O O Si Si O O O Si O O Si O O O O O O O O Hf O O O Hf O O O O O O O O O O O Hf Hf O O O O Hf O Hf Hf Hf Hf Hf O O O O Hf O Hf O Hf Hf O O O O Hf O O Hf O Hf Hf Hf O O Hf Hf O Hf Hf O O O O Hf O O O O O O O O O O Ga O Ga O O Pr O O Ga O O O O Ga O Pr O Ga Ga", "tags": "10000010011110101010001000001111110011000001101000111111111011110110100012221221221222211111122111212121121212221121112221122111221221211122122111111111111111111111", "positions_angstrom": [[6.46, 3.104, 12.436], [4.351, 6.326, 8.934], [2.448, 8.462, 8.086], [2.838, 4.144, 6.246], [7.627, 9.33, 5.388], [5.653, 1.527, 7.835], [5.326, 0.538, 9.049], [7.677, 0.293, 6.082], [6.146, 0.677, 6.516], [2.329, 7.043, 15.426], [0.163, 5.046, 15.684], [3.838, 6.052, 10.459], [3.656, 8.29, 13.144], [7.079, 5.138, 6.188], [7.882, 10.246, 11.634], [1.261, 4.443, 6.495], [1.82, 4.326, 10.523], [0.442, 7.311, 6.436], [4.634, 9.061, 10.776], [1.574, 8.473, 6.702], [0.241, 3.421, 5.694], [9.214, 2.897, 6.011], [6.382, 4.454, 11.515], [8.537, 1.519, 5.352], [8.112, 7.9, 6.018], [5.745, 7.101, 8.776], [7.882, 7.853, 7.639], [10.353, 6.924, 7.887], [9.751, 3.857, 10.273], [10.453, 10.101, 11.798], [0.019, 7.616, 9.373], [9.239, 10.135, 10.706], [7.032, 5.957, 11.541], [0.178, 6.24, 10.194], [7.291, 6.694, 8.628], [4.309, 4.074, 6.924], [6.039, 9.226, 13.115], [7.532, 9.827, 13.162], [3.362, 9.729, 8.434], [4.557, 2.524, 7.236], [8.149, 4.062, 5.626], [8.451, 0.153, 7.5], [8.473, 1.536, 8.368], [9.406, 8.7, 9.9], [4.143, 10.254, 9.781], [7.405, 5.312, 7.78], [1.418, 8.43, 9.345], [3.285, 7.091, 8.0], [7.002, 2.208, 8.438], [9.685, 7.836, 5.584], [4.993, 8.346, 12.218], [0.411, 3.769, 14.66], [7.748, 6.404, 10.136], [2.8, 5.52, 12.793], [1.928, 3.279, 14.741], [0.025, 9.261, 13.209], [4.072, 1.879, 11.813], [9.144, 0.952, 9.759], [3.41, 0.886, 10.704], [4.376, 4.826, 8.359], [3.07, 4.889, 11.354], [5.887, 7.007, 11.949], [0.792, 10.106, 14.317], [0.509, 4.698, 9.677], [0.984, 4.418, 8.115], [3.839, 3.481, 11.653], [5.727, 1.859, 11.695], [9.368, 2.627, 7.608], [8.325, 5.749, 12.496], [7.318, 6.586, 5.453], [1.026, 5.926, 5.858], [5.529, 4.662, 5.998], [1.45, 10.12, 19.386], [3.903, 6.416, 21.826], [6.39, 1.17, 23.585], [3.903, 9.916, 21.828], [6.34, 2.694, 19.516], [6.433, 6.417, 21.628], [1.186, 6.412, 21.649], [5.611, 4.731, 19.924], [6.389, 4.668, 23.583], [3.591, 1.163, 23.646], [5.862, 9.564, 17.514], [8.83, 8.164, 23.649], [1.145, 4.663, 23.605], [6.39, 8.173, 23.578], [9.16, 2.91, 21.834], [3.901, 1.426, 15.925], [6.394, 9.929, 19.511], [3.938, 8.278, 18.168], [5.234, 8.126, 19.859], [0.07, 8.062, 20.004], [5.116, 2.985, 18.068], [6.432, 9.924, 21.624], [2.442, 6.414, 23.229], [8.871, 8.907, 13.556], [1.575, 6.506, 19.606], [9.298, 1.422, 18.375], [10.277, 1.161, 22.129], [7.869, 2.454, 15.058], [7.683, 9.915, 23.213], [2.383, 1.349, 19.233], [1.187, 9.915, 21.648], [8.125, 3.263, 18.862], [5.594, 6.297, 17.772], [2.442, 2.912, 23.228], [0.112, 4.792, 19.954], [10.274, 4.661, 22.131], [7.774, 8.358, 19.436], [7.683, 6.414, 23.216], [2.442, 9.914, 23.229], [9.159, 9.912, 21.832], [2.612, 8.35, 19.729], [5.212, 1.02, 20.023], [6.434, 2.913, 21.626], [1.534, 3.12, 19.378], [3.619, 1.468, 13.3], [7.684, 0.896, 19.425], [7.682, 2.911, 23.215], [3.59, 8.164, 23.645], [5.021, 4.666, 22.11], [4.127, 4.674, 18.149], [6.664, 6.529, 19.475], [1.187, 2.908, 21.647], [3.905, 2.915, 21.83], [9.428, 8.048, 18.276], [3.872, 2.948, 14.842], [2.785, 4.706, 19.872], [5.02, 8.168, 22.107], [5.022, 1.166, 22.109], [10.278, 10.015, 18.145], [1.146, 8.165, 23.606], [8.829, 4.661, 23.647], [2.681, 9.599, 17.519], [10.276, 8.164, 22.131], [8.017, 1.166, 16.726], [10.481, 1.226, 20.029], [4.502, 4.603, 16.003], [1.146, 1.165, 23.606], [8.832, 1.16, 23.648], [0.427, 6.635, 17.856], [9.16, 6.413, 21.837], [3.589, 4.665, 23.644], [2.244, 4.16, 17.519], [9.8, 2.621, 14.98], [9.392, 4.541, 18.545], [5.905, 3.121, 13.989], [6.161, 5.397, 15.991], [8.06, 2.867, 12.781], [7.556, 4.142, 15.986], [8.967, 6.616, 14.661], [0.044, 4.43, 13.23], [10.459, 3.049, 17.994], [7.346, 9.952, 16.32], [3.009, 6.552, 17.997], [7.39, 0.304, 14.484], [8.511, 8.551, 16.53], [0.606, 7.738, 13.15], [1.647, 5.772, 16.581], [8.395, 6.088, 18.496], [2.903, 10.149, 15.052], [6.834, 6.674, 14.972], [2.299, 7.04, 13.604], [9.284, 4.125, 12.0]]}, "structure_after_r2SCAN": {"cell_angstrom": [10.5, 10.5, 29.0], "elements": "Si Si Si O O Si O Si O O O O O Si O Si O Si O O O Si O O Si O O O O O Si Si Si O Si Si O Si O O O O Si O Si O O O O O Si Si O O O Si Si O O O Si O O Si O O O O O O O O Hf O O O Hf O O O O O O O O O O O Hf Hf O O O O Hf O Hf Hf Hf Hf Hf O O O O Hf O Hf O Hf Hf O O O O Hf O O Hf O Hf Hf Hf O O Hf Hf O Hf Hf O O O O Hf O O O O O O O O O O Ga O Ga O O Pr O O Ga O O O O Ga O Pr O Ga Ga", "tags": "10000010011110101010001000001111110011000001101000111111111011110110100012221221221222211111122111212121121212221121112221122111221221211122122111111111111111111111", "positions_angstrom": [[6.692, 3.061, 12.488], [4.351, 6.326, 8.934], [2.448, 8.462, 8.086], [2.838, 4.144, 6.246], [7.627, 9.33, 5.388], [5.653, 1.527, 7.835], [5.352, 0.532, 9.033], [7.677, 0.293, 6.082], [6.146, 0.677, 6.516], [2.451, 7.113, 15.08], [0.521, 4.995, 15.921], [3.89, 6.075, 10.459], [3.873, 8.375, 13.021], [7.079, 5.138, 6.188], [8.042, 10.308, 11.493], [1.261, 4.443, 6.495], [1.898, 4.31, 10.5], [0.442, 7.311, 6.436], [4.802, 8.999, 10.653], [1.574, 8.473, 6.702], [0.241, 3.421, 5.694], [9.214, 2.897, 6.011], [6.569, 4.447, 11.626], [8.537, 1.519, 5.352], [8.112, 7.9, 6.018], [5.745, 7.101, 8.776], [7.882, 7.853, 7.639], [10.353, 6.924, 7.887], [9.853, 3.831, 10.357], [10.666, 10.192, 11.589], [0.054, 7.589, 9.371], [9.386, 10.174, 10.584], [7.199, 5.956, 11.551], [0.23, 6.218, 10.192], [7.291, 6.694, 8.628], [4.309, 4.074, 6.924], [6.244, 9.316, 12.965], [7.765, 9.858, 13.011], [3.362, 9.729, 8.434], [4.557, 2.524, 7.236], [8.149, 4.062, 5.626], [8.451, 0.153, 7.5], [8.473, 1.536, 8.368], [9.456, 8.701, 9.848], [4.202, 10.22, 9.766], [7.405, 5.312, 7.78], [1.451, 8.402, 9.361], [3.285, 7.091, 8.0], [7.002, 2.208, 8.438], [9.685, 7.836, 5.584], [5.218, 8.386, 12.114], [0.651, 3.81, 14.726], [7.819, 6.394, 10.105], [2.974, 5.46, 12.745], [2.179, 3.436, 14.563], [0.28, 9.344, 12.982], [4.268, 1.899, 11.805], [9.279, 1.001, 9.676], [3.564, 0.809, 10.804], [4.376, 4.826, 8.359], [3.183, 4.839, 11.291], [6.035, 6.994, 11.943], [1.1, 10.139, 14.079], [0.567, 4.676, 9.686], [0.984, 4.418, 8.115], [4.011, 3.456, 11.444], [5.925, 1.867, 11.702], [9.368, 2.627, 7.608], [8.532, 5.817, 12.454], [7.318, 6.586, 5.453], [1.026, 5.926, 5.858], [5.529, 4.662, 5.998], [2.444, 10.163, 18.932], [4.931, 6.563, 21.339], [7.418, 1.317, 23.098], [4.931, 10.063, 21.341], [7.417, 2.879, 18.975], [7.46, 6.564, 21.142], [2.213, 6.559, 21.163], [6.614, 4.846, 19.434], [7.417, 4.815, 23.096], [4.618, 1.309, 23.159], [6.668, 9.574, 17.179], [9.858, 8.311, 23.162], [2.172, 4.81, 23.119], [7.418, 8.32, 23.092], [10.187, 3.056, 21.347], [4.064, 1.547, 15.93], [7.434, 10.138, 19.064], [4.945, 8.339, 17.789], [6.271, 8.3, 19.46], [1.098, 8.273, 19.538], [6.275, 3.219, 17.403], [7.46, 10.07, 21.138], [3.47, 6.56, 22.742], [9.146, 8.969, 13.335], [2.562, 6.601, 19.154], [10.259, 1.478, 17.859], [11.305, 1.308, 21.642], [8.129, 2.593, 15.063], [8.711, 10.061, 22.726], [3.443, 1.364, 18.912], [2.214, 10.061, 21.161], [9.136, 3.398, 18.09], [6.441, 6.522, 17.404], [3.469, 3.059, 22.742], [1.073, 4.864, 19.412], [11.302, 4.808, 21.644], [8.778, 8.528, 18.991], [8.71, 6.561, 22.729], [3.469, 10.06, 22.743], [10.187, 10.059, 21.345], [3.652, 8.412, 19.358], [6.257, 1.238, 19.502], [7.462, 3.059, 21.139], [2.481, 3.072, 18.974], [3.834, 1.617, 13.326], [8.772, 1.102, 19.165], [8.71, 3.058, 22.728], [4.618, 8.31, 23.158], [6.049, 4.813, 21.623], [5.091, 4.824, 17.72], [7.67, 6.697, 19.018], [2.215, 3.055, 21.16], [4.933, 3.062, 21.343], [10.4, 8.177, 17.844], [4.113, 3.115, 14.954], [3.737, 4.764, 19.319], [6.048, 8.314, 21.62], [6.05, 1.313, 21.622], [11.262, 10.126, 17.626], [2.174, 8.312, 23.119], [9.856, 4.808, 23.16], [3.559, 9.563, 17.121], [11.303, 8.311, 21.644], [8.568, 1.126, 16.554], [11.493, 1.339, 19.541], [5.127, 4.962, 15.588], [2.174, 1.312, 23.119], [9.86, 1.307, 23.161], [1.365, 6.741, 17.525], [10.188, 6.56, 21.35], [4.617, 4.812, 23.157], [3.25, 4.143, 16.906], [10.11, 2.614, 15.023], [10.471, 4.676, 17.805], [6.168, 3.025, 14.043], [6.73, 5.785, 15.456], [8.307, 2.866, 12.822], [8.13, 4.553, 15.395], [9.518, 6.729, 14.474], [0.137, 4.626, 13.413], [11.551, 2.954, 17.552], [8.066, 9.902, 15.942], [3.916, 6.638, 17.509], [7.732, 0.349, 14.314], [9.384, 8.633, 16.163], [0.822, 7.803, 12.85], [2.412, 5.759, 16.235], [9.35, 6.219, 18.05], [3.246, 10.238, 14.805], [7.354, 7.266, 14.736], [2.509, 7.106, 13.282], [9.472, 4.188, 12.083]]}, "notes_on_the_results": {"known_limit": "Where our DFT code holds a lanthanide's 4f shell in the core, it uses pslibrary's PAW files with an added f projector. That projector was set by agreement with VASP, so a repeat in VASP isn't wholly independent. "}, "run_times": ["melt and quench of 2 cells with the learned potential PET-MAD, 64 runs (164 atoms): 2,189 to 5,315 s each on 4 vCPUs (AMD EPYC, Intel Xeon).", "r²SCAN relaxation in our DFT code, 127 runs (164 atoms): 112 to 1,288 s each on 16 vCPUs (AMD EPYC, Intel Xeon).", "HSE06 single point in our DFT code, 4 runs (164 atoms): 423 to 804 s each on 16 vCPUs (AMD EPYC, Intel Xeon).", "r²SCAN relaxation in our DFT code (164 atoms): 599 s on 16 vCPUs (AMD EPYC)."]}